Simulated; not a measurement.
{"formula": "RbLi2(BH4)3", "space_group": "P6_222", "property": "Seebeck coefficient against doping and temperature", "of": {"carriers": "electrons"}, "method": {"name": "Boltzmann equation at a constant relaxation time, on r²SCAN's bands with spin–orbit coupling", "program": "The DFT code and BoltzTraP2 26.3.1", "known_error": "In our only tests with gaps over 1 eV in r²SCAN, on three oxides and TiCoSb, whose gaps reach 2.2 eV, it fell short of all 14 measured coefficients, typically by a third. Our checks add no k-points between the lines that a note describes, so a value can occasionally be off by several times what they show, above all where many bands cross near an edge, as in a supercell."}, "notes": ["Each mass is that of one parabolic band with as many electrons and the same conductivity or Seebeck coefficient.", "The values without an axis are for grains of all orientations side by side.", "While one sign of carrier conducts, the coefficient depends on how the relaxation time changes with energy, and not on its length. The second set of values has scattering in proportion to the density of states, which in doped crystals missed measurements by more, nearly always falling short, and sometimes had the wrong sign.", "The highest power factor is sought among the dopings of 10¹⁷ to 10²¹ per cm³ that give the coefficient the carriers' own sign, and leave the Fermi level within 0.5 eV of the gap.", "Doping only moves the Fermi level in the static crystal's bands, which is crude at 10²¹ per cm³. Phonon drag and polarons are left out, and whether the crystal can be so doped or so heated isn't calculated.", "The remaining notes are on the crystal's structure and ground state.", "The gap in r²SCAN is typically 20 to 30% too narrow, by our tests."], "structure": {"cell": {"a": 7.314, "c": 11.61}, "sites": [["Rb", "3c", 0.5, 0, 0], ["Li", "6i", 0.1345, 0.269, 0], ["B", "3b", 0, 0, 0.5], ["B", "6f", 0.5, 0, 0.2946], ["H", "12k", 0.0395, 0.1524, 0.7739], ["H", "12k", 0.0769, 0.4226, 0.3091], ["H", "12k", 0.1403, 0.507, 0.9011]], "relaxed_in": "r²SCAN", "starting_structure": "a calculated one from the Materials Cloud three-dimensional crystals database, as copied in the data set Massive Atomic Diversity"}, "values": {"net_doping_per_cm3": [1e+18, 1e+19, 1e+20, 1e+21], "seebeck_coefficient_microvolt_per_K": {"300 K": [-415, -222, -66, -11], "600 K": [-497, -300, -121, -27], "900 K": [-557, -360, -175, -59]}, "seebeck_coefficient_with_scattering_by_density_of_states_microvolt_per_K": {"300 K": [-377, -186, -37, 113], "600 K": [-452, -256, -74, 80], "900 K": [-504, -306, -117, 46]}, "seebeck_coefficient_by_axis_microvolt_per_K": {"a": {"300 K": [-418, -224, -66, -15], "600 K": [-498, -301, -120, -26], "900 K": [-556, -359, -174, -53]}, "c": {"300 K": [-409, -216, -68, null], "600 K": [-495, -299, -123, null], "900 K": [-558, -362, -179, null]}}, "conductivity_over_relaxation_time_1e18_per_ohm_m_s": {"300 K": [0.052, 0.53, 5.0, 14], "600 K": [0.049, 0.49, 4.3, 13], "900 K": [0.037, 0.36, 3.1, 12]}, "conductivity_over_relaxation_time_by_axis_1e18_per_ohm_m_s": {"a": {"300 K": [0.056, 0.56, 5.5, 16], "600 K": [0.053, 0.53, 4.7, 14], "900 K": [0.04, 0.39, 3.4, 12]}, "c": {"300 K": [0.046, 0.46, 4.2, null], "600 K": [0.042, 0.41, 3.6, null], "900 K": [0.031, 0.31, 2.6, null]}}, "fermi_level_above_the_conduction_band_bottom_eV": {"300 K": [-0.06, 0.01, 0.14, 0.38], "600 K": [-0.18, -0.05, 0.11, 0.35], "900 K": [-0.33, -0.15, 0.06, 0.31]}, "conductivity_mass_in_electron_masses": {"300 K": [0.54, 0.53, 0.56, 1.9], "600 K": [0.57, 0.58, 0.65, 2.2], "900 K": [0.76, 0.78, 0.9, 2.4]}, "seebeck_mass_in_electron_masses": {"300 K": [0.54, 0.54, 0.49, null], "600 K": [0.51, 0.51, 0.49, null], "900 K": [0.54, 0.55, 0.55, 0.67]}, "highest_power_factor_over_relaxation_time_1e10_W_per_m_K2_s": {"300 K": 3.0, "600 K": 6.8, "900 K": 9.6}, "doping_at_that_power_factor_per_cm3": {"300 K": 3e+19, "600 K": 6e+19, "900 K": 1e+20}, "seebeck_coefficient_at_that_power_factor_microvolt_per_K": {"300 K": -145, "600 K": -162, "900 K": -172}, "gap_of_these_bands_eV": 6.93}, "ground_state": {"method": "r²SCAN", "program": "dft", "energy_above_hull_meV_per_atom": 7, "magnetic_order": "none"}, "notes_on_the_results": {"notes": ["The bands have a gap of 6.93 eV, against a gap of 6.93 eV without spin–orbit coupling.", "Within 0.3 eV of their bottom, the conduction bands have minima at Γ (one valley).", "The sums count the calculated bands' states within 1.2 eV of the band edges, with BoltzTraP2's limit on the Fermi function's argument (fd._FD_XMAX) set to 60. For the second set, our script finds the mean squared velocity at each energy in bins of 0.005 meV, on up to eight randomly shifted k-meshes.", "BoltzTraP2 interpolated the bands from 54 k-points that symmetry leaves distinct, and misses further points near the edges by about 4 meV. The crystal's lattice planes lie up to 11.6 Å apart, so each k-point near a band edge was put on a line of 16 across the zone, at right angles to those planes. As a check, the sums were repeated with lines of half as many, and with a Fourier series that is smoother from one line to the next, each time with other random shifts. That changes the given tables of Seebeck coefficients and conductivities by 5% or less, with a coefficient's size taken as at least 86 μV/K and at most 500. Any that it changes by over 5%, or doesn't give, is null, as is an axis's coefficient wherever its conductivity is. So is any mass or power factor that rests on one, or itself changes by over 10%, or whose best doping isn't settled."]}, "run_times": {"this_property": ["r²SCAN+SOC single point with band energies, 2 runs (54 atoms, 32 k-points): 35 s (bands at 15 k-points) and 55 s (bands at 27 k-points) on 16 vCPUs (AMD EPYC).", "r²SCAN+SOC single point with band energies (54 atoms, 32 k-points, bands at 38 k-points): 3.1 min on 16 vCPUs (Intel Xeon).", "BoltzTraP2, band interpolation and Boltzmann transport, 3 runs (54 atoms, 54 bands): from 37 s (30 irreducible k-points) to 46 s (54 irreducible k-points) on 4 vCPUs (AMD EPYC), summing to 2.1 min.", "BoltzTraP2, band interpolation and search for valleys (54 atoms, 54 bands, 22 irreducible k-points): 3 s on 4 vCPUs (Intel Xeon).", "Together these used 82 vCPU-minutes."]}}